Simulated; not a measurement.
{"formula": "K3U2VTe6", "space_group": "C2/m", "property": "effective masses", "method": {"name": "r²SCAN+rVV10 without spin–orbit coupling or phonons, as the bare bands' conductivity masses, averaged over each edge's carriers at 300 K", "program": "The DFT code and BoltzTraP2 26.3.1"}, "notes": ["A carrier's mass is the harmonic mean over directions.", "The distance to the next band is the least at one k-point, among the states within 0.1 eV of the edge.", "A density-of-states mass is that of one band with both spins which would hold as many carriers.", "The moments are held in their order, which a real crystal may have lost at 300 K. Another order, even of nearly the same energy, can halve or double a heavy mass.", "Values are capped at 50 mₑ. A heavier mass is only rough, and the interpolation's noise can make it far too light.", "In reality an actinide's 5f bands are much changed by spin–orbit coupling and by correlation, which are left out, so the figures for any edge that is made of them are only a rough guide.", "Coordinates of k are in the reciprocal axes of the conventional cell.", "The remaining notes are on the crystal's structure and ground state.", "A partly filled 5f shell has several states in r²SCAN, and a calculation can end in one that is up to 0.1 eV per atom above the lowest, with another gap and another ranking of the magnetic orders.", "The ground state's moments on uranium are the spins alone, without the orbital moments that spin–orbit coupling brings. The real moments on uranium, and their order, may be quite different, or they may vanish.", "The ground state's two gaps alone don't show whether spin–orbit coupling has inverted the bands.", "r²SCAN+rVV10 can choose the wrong magnetic order, or give one to a crystal that really has none."], "caution": "Some of these results are doubtful; see the notes after them.", "values": {"electron_mass_mₑ": 4.6, "electron_masses_by_direction_mₑ": {"along b": 2.0, "at 3° from a": 7.6, "at 3° from the normal to the ab plane": "over 50"}, "electron_density_of_states_mass_mₑ": 6.5, "effective_density_of_conduction_states_at_300_K_per_cm3": 4.2e+20, "conduction_bottom_at": "near k = (0, 0.71, 0)", "distance_to_the_next_conduction_band_of_its_spin_eV": 0.55, "distance_to_the_conduction_bottom_of_the_other_spin_eV": 0.86, "hole_mass_mₑ": 1.9, "hole_masses_by_direction_mₑ": {"along b": 0.84, "at 10° from the normal to the bc plane": 3.5, "at 10° from c": 10}, "hole_density_of_states_mass_mₑ": 1.8, "effective_density_of_valence_states_at_300_K_per_cm3": 6.1e+19, "valence_top_at": "zone-boundary point k = (0, 1, 0.5)", "distance_to_the_next_valence_band_of_its_spin_eV": 0.15, "distance_to_the_valence_top_of_the_other_spin_eV": 0.96}, "structure": {"cell": {"a": 7.725, "b": 13.135, "c": 8.504, "beta": 107.42}, "sites": [["K", "2a", 0, 0, 0], ["K", "4g", 0, 0.3284, 0], ["U", "4h", 0, 0.1674, 0.5], ["V", "2d", 0, 0.5, 0.5], ["Te", "4i", 0.2517, 0, 0.7071], ["Te", "8j", 0.2264, 0.342, 0.708]], "relaxed_in": "r²SCAN+rVV10", "starting_structure": "a calculated one from the Alexandria database"}, "ground_state": {"method": "r²SCAN+rVV10", "program": "dft", "energy_above_hull_meV_per_atom": 11, "magnetic_order": "ferromagnetic", "kind_of_order_is_decided_in_this_method": false}, "notes_on_the_results": {"notes": ["Electrons, whose edge lies at a point near k = (0, 0.71, 0): 1.96 mₑ along b, 7.63 at 3° from a and 95 at 3° from the normal to the ab plane, with a harmonic mean of 4.61. Their density-of-states mass, that of one band with both spins which would hold as many carriers as all their valleys do, is 6.55 mₑ. At the edge's own wavevector, the next band of its spin lies 0.69 eV higher. Among the states within 0.1 eV of the edge, that vertical distance falls to about 0.55 eV. The other spin's edge lies about 0.86 eV higher.", "The gap of these bands, 0.22 eV, is well under HSE06's, 0.60, so their edges may be other states than the real ones, or have other shapes.", "The real crystal may be a metal, without these band edges.", "The remaining notes are on the crystal's structure and ground state.", "The magnetic order is undecided, since the lowest states are too close to rank with confidence.", "Calculated moments can open a gap as narrow as this crystal's in one that is really a metal, as r²SCAN's do in TaSe₂, though a real gap may also be wider."], "on_the_method": {"known_error": "We have no test on magnets or on bands as narrow as its electrons', whose masses depend strongly on the functional, and whose real carriers often hop as small polarons."}}, "run_times": {"this_property": ["r²SCAN+rVV10 single point with band energies, 6 runs (12 atoms, 100 k-points, spin-polarised): from 7.9 min (bands at 52 k-points) to 13 min (bands at 259 k-points) on 16 vCPUs (Intel Xeon), summing to 65 min.", "BoltzTraP2, band interpolation and Boltzmann transport (12 atoms, 6 bands, 556 irreducible k-points): 8 s on 4 vCPUs (AMD EPYC).", "Together these used 17 vCPU-hours."]}}